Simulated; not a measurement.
{"formula": "SiP2", "space_group": "Pbam", "property": "spin–orbit splittings at the band edges", "method": {"name": "r²SCAN with spin–orbit coupling", "program": "dft", "known_error": "In our tests on 11 semiconductors with no atom heavier than tellurium, r²SCAN's split-off energies were typically 5% under the measured ones (in Carrier and Wei, arXiv:cond-mat/0403409), while its gaps are usually too narrow, and its spin splittings have had only one test against measurement (Sakano et al., arXiv:1205.3005)."}, "notes": ["The bands, and so the gap, were made self-consistent with spin–orbit coupling, with no atom moved.", "The crystal has an inversion, which with time reversal keeps every level twofold, so no band's spins are split.", "Coordinates of k are in the reciprocal axes of the conventional cell.", "The remaining notes are on the crystal's structure and ground state.", "The gap in r²SCAN+rVV10 is typically 20 to 30% too narrow, by our tests."], "values": {"r²SCAN_gap_without_the_coupling_eV": 1.41, "r²SCAN_gap_with_the_coupling_eV": 1.41, "valence_top_at": "Γ", "conduction_bottom_at": "near k = (0.42, 0, 0)", "valence_spin_splitting_meV": 0, "valence_spin_splitting_coefficient_α_eV_Å": 0, "conduction_spin_splitting_meV": 0, "conduction_spin_splitting_coefficient_α_eV_Å": 0}, "measured": ["Measured: optical gap 1.89 eV (300 K, optical absorption)."], "structure": {"cell": {"a": 9.917, "b": 14.535, "c": 3.439}, "sites": [["Si", "4g", 0.093, 0.1505, 0], ["Si", "4h", 0.1895, 0.7661, 0.5], ["P", "4g", 0.1709, 0.2959, 0], ["P", "4g", 0.2277, 0.5529, 0], ["P", "4h", 0.0422, 0.8849, 0.5], ["P", "4h", 0.1109, 0.6145, 0.5]], "relaxed_in": "r²SCAN+rVV10", "starting_structure": "a calculated one from the Materials Project"}, "ground_state": {"method": "r²SCAN+rVV10", "program": "dft", "energy_above_hull_meV_per_atom": 23, "magnetic_order": "none"}, "notes_on_the_results": {"notes": ["Without the coupling, neither edge is a threefold level that lies clear of the other bands, so no split-off energy is given.", "The remaining notes are on the crystal's structure and ground state.", "The crystal lies 23 meV per atom above another structure of this formula, a measured one (COD 8104412) in space group Pa-3, whose strongest bonds, judged by their lengths, form a three-dimensional network."]}, "run_times": {"this_property": ["r²SCAN single point (24 atoms, 20 k-points): 10 s on 4 vCPUs (AMD EPYC).", "r²SCAN single point (24 atoms, 84 k-points): 7 s on 16 vCPUs (AMD EPYC).", "r²SCAN single point with band energies, 2 runs (24 atoms, 20 k-points): 8 s (bands at 24 k-points) and 10 s (bands at 43 k-points) on 16 vCPUs (AMD EPYC).", "r²SCAN single point with band energies (24 atoms, 20 k-points, bands at 7 k-points): 11 s on 4 vCPUs (AMD EPYC).", "r²SCAN+SOC single point with band energies (24 atoms, 20 k-points, with a search for the band edges over many further k-points): 17 s on 16 vCPUs (AMD EPYC).", "Together these used 13 vCPU-minutes."]}}